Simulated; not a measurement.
{"formula": "Hf2TiNi4As4", "space_group": "Pm", "property": "band gap", "method": {"name": "HSE06, without phonons or spin–orbit coupling, but for the values that name the coupling", "program": "dft", "known_error": "In our tests HSE06 closed several narrow gaps, of up to 0.3 eV, and an optical one of 0.75 eV. A zero can also be false where the real crystal has a lower symmetry."}, "structure": {"cell": {"a": 6.276, "b": 3.747, "c": 7.155, "beta": 90.2}, "sites": [["Hf", "1a", 0, 0, 0], ["Hf", "1b", 0.0625, 0.5, 0.3786], ["Ti", "1a", 0.5089, 0, 0.8712], ["Ni", "1a", 0.3869, 0, 0.2502], ["Ni", "1a", 0.9101, 0, 0.6284], ["Ni", "1b", 0.1633, 0.5, 0.7482], ["Ni", "1b", 0.6838, 0.5, 0.1272], ["As", "1a", 0.3038, 0, 0.5725], ["As", "1a", 0.7572, 0, 0.3211], ["As", "1b", 0.3055, 0.5, 0.0603], ["As", "1b", 0.774, 0.5, 0.7904]], "relaxed_in": "r²SCAN", "starting_structure": "a calculated one from the Open Quantum Materials Database"}, "values": {"band_gap_eV": 0.0, "band_gap_with_spin_orbit_eV": 0.0}, "ground_state": {"method": "r²SCAN", "program": "dft", "energy_above_hull_meV_per_atom": 0, "band_gap_eV": 0.0, "band_gap_with_spin_orbit_eV": 0.0, "magnetic_order": "none"}, "notes_on_the_results": {"notes": ["The valence and conduction bands overlap, by at least 0.39 eV.", "When HSE06 is made self-consistent with spin–orbit coupling, any gap is still under 0.05 eV."]}, "run_times": {"this_property": ["HSE06 single point with band energies (11 atoms, 105 k-points, bands at 15 k-points): 9.6 min on 16 vCPUs (AMD EPYC).", "HSE06+SOC single point with band energies (11 atoms, 105 k-points, bands at 4 k-points): 28 min on 32 vCPUs (AMD EPYC).", "Together these used 17 vCPU-hours."]}}